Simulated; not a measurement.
{"formula": "PSe", "space_group": "C2/m", "property": "refractive index and optical absorption", "method": {"name": "r²SCAN+rVV10 by independent particles, moved to HSE06's gap, without excitons, local fields, phonons or spin–orbit coupling", "program": "dft", "known_error": "In our tests on 54 crystals with direct gaps over 1.2 eV, it missed the refractive index measured below the gap by 3% on average, while Abbe numbers were about a quarter too high, and absorption near the edge was often only half the measured."}, "notes": ["Local fields would lower the index and the absorption most for light polarised perpendicular to its chains.", "The onsets share the error of HSE06's gap. In our tests on 150 semiconductors to which it gave 1 to 4 eV, HSE06 missed the measured gap by 0.3 eV on average, and was up to about 1 eV too narrow in ionic ones.", "Coordinates of k are in the reciprocal axes of the conventional cell.", "The remaining notes are on the crystal's structure and ground state.", "The gap in r²SCAN+rVV10 is typically 20 to 30% too narrow, by our tests."], "caution": "The crystal's structure or ground state is in some doubt; see the notes after the results.", "structure": {"cell": {"a": 10.965, "b": 3.349, "c": 6.811, "beta": 118.79}, "sites": [["P", "4i", 0.0592, 0, 0.1867], ["Se", "4i", 0.2911, 0, 0.7963]], "relaxed_in": "r²SCAN+rVV10", "starting_structure": "a calculated one from the Alexandria database"}, "values": {"refractive_index_at_long_wavelengths": 2.66, "electronic_permittivity": 7.08, "refractive_index_at_589_nm": 2.94, "refractive_index_at_589_nm_by_polarisation": {"along c": 2.49, "perpendicular to the bc plane": 3.01, "along b": 3.26}, "birefringence_at_long_wavelengths": 0.675, "birefringence_at_589_nm": 0.767, "abbe_number": null, "onset_of_direct_absorption_at_1_per_μm_eV": 2.31, "onset_above_band_gap_eV": 0.49, "onset_of_direct_absorption_at_10_per_μm_eV": 3.01, "direct_absorption_at_589_nm_per_μm": 0, "efficiency_of_an_ideal_solar_cell_0.5_μm_thick_by_direct_absorption_percent": 11.9}, "ground_state": {"method": "r²SCAN+rVV10", "program": "dft", "energy_above_hull_meV_per_atom": 76, "magnetic_order": "none"}, "notes_on_the_results": {"notes": ["Every transition is moved up by 0.57 eV, which makes the least direct gap 2.24 eV, as in HSE06. The band gap in HSE06 is 1.82 eV, and without phonons nothing is absorbed between the two.", "The transition across r²SCAN+rVV10's least direct gap, at the zone-boundary point k = (1, 0, −0.5), is weak: its Kane energy 2|p|²/m is 0.51 eV, as a mean over polarisations. The first transition at that point whose mean Kane energy is 1 eV or more lies 1.47 eV higher.", "Some polarisation reaches 1 per μm at 2.25 eV, and at 2.68 eV all of them do, a spread of 0.43 eV. The first polarisation lies at 13° from a and the last along b, 90° apart.", "Up to 9 eV, the mean ε₂, smoothed by 0.1 eV, has peaks of 13 at 4.7 eV and 10 at 6.2 eV.", "The mean index rises by 0.2413 from 656 to 486 nm, for an Abbe number of 8.0, which doesn't count, since the crystal absorbs at or near those wavelengths.", "Sunlight (AM1.5G) offers 19.1 mA/cm² above the band gap of 1.82 eV, of which a film 500 nm thick on a mirror, with no reflection at its front, absorbs 8.6 by direct transitions. With only the radiative loss of a perfect absorber with that gap, a film's efficiency would be 11.9%. With so indirect a gap a real film also absorbs with a phonon's help, as silicon does, and could be far more efficient.", "The remaining notes are on the crystal's structure and ground state.", "The crystal lies 76 meV per atom above another structure of this formula, one from the Materials Project in space group P2_1/c."]}, "run_times": {"this_property": ["HSE06 single point with band energies (4 atoms, 144 k-points, bands at 5 k-points): 8 s on 16 vCPUs (AMD EPYC).", "r²SCAN+rVV10 single point with independent-particle optics (4 atoms, 160 k-points, 80-point k-mesh for the optics, 42 bands, k·p interpolation between the k-points): 14 s on 4 vCPUs (Intel Xeon).", "r²SCAN+rVV10 single point with independent-particle optics (4 atoms, 160 k-points, 1 k-point for the optics, 9 empty bands): 18 s on 4 vCPUs (Intel Xeon).", "Together these used 4.3 vCPU-minutes."]}}